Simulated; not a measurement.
{"formula": "Ir2HfAl", "space_group": "P4/mmm", "property": "electric field gradients and quadrupole couplings", "method": {"name": "r²SCAN", "program": "dft", "known_error": "These runs use's own PAW data, which differ from the ground state's."}, "notes": ["The gradients are for atoms at rest. Vzz is the tensor's principal value of largest size. A coupling is the size of eQVzz/h, for the isotope's tabulated quadrupole moment Q (Stone, IAEA, INDC(NDS)-0833, 2021).", "Spin–orbit coupling is left out, which can move the gradients at and beside Ir and Hf. In our tests it moved some heavy elements' by next to nothing, and Bi's in Bi₂Se₃ by over half."], "caution": "Some of these results are doubtful; see the notes after them.", "structure": {"cell": {"a": 4.211, "c": 3.508}, "sites": [["Ir", "2e", 0, 0.5, 0.5], ["Hf", "1a", 0, 0, 0], ["Al", "1c", 0.5, 0.5, 0]], "relaxed_in": "r²SCAN", "starting_structure": "a calculated one from the Alexandria database"}, "values": {"sites": {"Ir": {"Vzz_1e21_V_per_m2": 14.2, "asymmetry": 0.65, "Vzz_axis": "along c", "isotope": "191Ir", "quadrupole_coupling_size_MHz": 281, "highest_NQR_line_MHz": 150}, "Hf": {"Vzz_1e21_V_per_m2": -12.0, "asymmetry": 0.0, "isotope": "177Hf", "quadrupole_coupling_size_MHz": 976, "highest_NQR_line_MHz": 209}, "Al": {"Vzz_1e21_V_per_m2": 1.03, "asymmetry": 0.0, "isotope": "27Al", "quadrupole_coupling_size_MHz": 3.65, "highest_NQR_line_MHz": 1.09}}}, "ground_state": {"method": "r²SCAN", "program": "dft", "energy_above_hull_meV_per_atom": 52, "magnetic_order": "none"}, "notes_on_the_results": {"notes": ["By Löwdin's projections in the DFT code, Ir's d orbitals hold 8.04 electrons, and dxy + dx²−y² − (dxz + dyz)/2 − dz² is −0.11, with z along the axis of Vzz. These counts move charge from anions to cations, so they compare only between sites with like neighbours, and to about 0.03 electron. A positive imbalance makes Vzz more positive, but uneven p orbitals, which aren't counted, often outweigh it.", "The gradient at Ir is less sure than the known error says.", "At Hf and Al, a coarser mesh of k-points may change the gradient by up to a quarter, or by 0.04 × 10²¹ V/m² where it is small.", "The remaining notes are on the crystal's structure and ground state.", "The crystal lies 52 meV per atom above another structure of this formula, one from OQMD in space group I4/mmm."]}, "run_times": {"this_property": ["r²SCAN single point with electric field gradients (4 atoms, 15,884 k-points): 2.0 min on 4 vCPUs (Intel Xeon).", "r²SCAN single point with electric field gradients on a coarser k-mesh as a check (4 atoms, 6,300 k-points): 23 s on 4 vCPUs (Intel Xeon).", "r²SCAN single point (4 atoms, 3,146 k-points): 29 s on 4 vCPUs (Intel Xeon).", "Together these used 11 vCPU-minutes."]}}